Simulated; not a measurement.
{"formula": "TlNpSe2F", "space_group": "P2_1/m", "property": "Bader charges", "method": {"name": "r²SCAN+rVV10, with Bader's analysis of the density", "program": "our DFT code", "known_error": "In our tests on over 100 crystals, our DFT code's and VASP's mean charges of an element differed by 0.01 e in the median, and by about 0.3 e at most, in perchlorates, where our DFT code's match a calculation with all the electrons."}, "notes": ["A Bader charge is not an oxidation state: in a salt it's usually smaller, and in an alloy it also counts how the atoms share the space.", "Our own script averages the atoms' charges, and gives any maximum of the density on a bond between two like atoms of a non-metal or metalloid to those atoms.", "The values leave out spin–orbit coupling.", "The remaining notes are on the crystal's structure and ground state.", "A partly filled 5f shell has several states in r²SCAN, and a calculation can end in one that is up to 0.1 eV per atom above the lowest, with another gap and another ranking of the magnetic orders.", "The ground state's moments on neptunium are the spins alone, without the orbital moments that spin–orbit coupling brings. The real moments on neptunium, and their order, may be quite different, or they may vanish.", "r²SCAN puts the filled 5f levels of neptunium too high and the empty ones too low, so the real gap may be much wider than r²SCAN's.", "r²SCAN+rVV10 can choose the wrong magnetic order, or give one to a crystal that really has none."], "structure": {"cell": {"a": 7.801, "b": 4.172, "c": 8.928, "beta": 106.5}, "sites": [["Tl", "2e", 0.2286, 0.25, 0.3131], ["Np", "2e", 0.3117, 0.25, 0.8189], ["Se", "2e", 0.6593, 0.25, 0.3821], ["Se", "2e", 0.6947, 0.25, 0.9605], ["F", "2e", 0.0331, 0.25, 0.7429]], "relaxed_in": "r²SCAN+rVV10", "starting_structure": "a calculated one from the Alexandria database"}, "values": {"mean_charges_e": {"Tl": 0.68, "Np": 2.07, "Se": -1.01, "F": -0.73}, "mean_basin_volumes_Å3": {"Tl": 31.3, "Np": 19.9, "Se": 35.5, "F": 17.0}}, "ground_state": {"method": "r²SCAN+rVV10", "program": "our DFT code", "energy_above_hull_meV_per_atom": 123, "magnetic_order": "antiferromagnetic"}, "run_times": {"this_property": ["Our DFT code, r²SCAN+rVV10 single point with Bader charges (20 atoms, 80 k-points, spin-polarised): 2.1 min on 16 vCPUs (Intel Xeon)."]}}